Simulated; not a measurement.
{"formula": "Pb4Fe3O8Cl", "space_group": "P4/mmm", "property": "dielectric response", "method": {"name": "r²SCAN+U (U = 2.5 eV on Fe) finite displacements for the vibrations and the Born charges, by forces and Berry phases, and HSE06 perturbation theory for the electronic permittivity, at 0 K, in its magnetic order", "program": "dft", "known_error": "In our tests of this method on magnetic insulators in which HSE06 gave a value, most of them with a U, the electronic permittivity was typically 5% from the measured one (12 crystals, whose mean errors reached 10%), and the static one typically 7% (15, many measured at room temperature, whose mean errors reached 21%)."}, "notes": ["Perturbation theory here doesn't take r²SCAN with spin, so the electronic permittivity is HSE06's, on the same structure.", "The indices and the reflectance, at normal incidence, hold well below the gap and above the vibrations, and the polarisability is by Clausius and Mossotti's relation. A single permittivity is a mean over directions, and the single index and the reflectance follow from the mean electronic permittivity. The principal indices are listed lowest first, and the birefringence is their spread.", "Tensors have x along a and y in the plane of a and b, and a Born tensor is that of the atom at its site's listed position, with a row for each direction of the field. An element's sites are numbered in the structure's order.", "The listed frequencies are harmonic, at Γ and transverse, with each degenerate set given once, and a negative one is imaginary. Stability away from Γ wasn't calculated.", "The values leave out spin–orbit coupling.", "The remaining notes are on the crystal's structure and ground state.", "In our tests on oxides, the gap in r²SCAN with a U missed measured ones by 0.5 eV on average, and was about as often too wide as too narrow.", "With spin–orbit coupling a gap in r²SCAN+U is usually too narrow, so it needn't be nearer the real one than the gap without.", "r²SCAN+U can choose the wrong magnetic order, or give one to a crystal that really has none."], "caution": "The crystal's structure or ground state is in some doubt; see the notes after the results.", "values": {"static_permittivity": null, "electronic_permittivity": 6.01, "ionic_permittivity": null, "refractive_index": 2.45, "principal_refractive_indices": [2.417, 2.468, 2.468], "birefringence": 0.051, "reflectance_below_the_gap": 0.177, "electronic_polarisability_Å3_per_formula_unit": 35.3, "static_permittivity_tensor": null, "electronic_permittivity_tensor": [[6.09, 0, 0], [0, 6.09, 0], [0, 0, 5.84]], "born_charges_e": [{"site": "Pb1", "mean": 3.68, "tensor": [[4.02, 0, 0], [0, 4.02, 0], [0, 0, 3.01]]}, {"site": "Pb2", "mean": 3.43, "tensor": [[3.36, 0, 0], [0, 3.36, 0], [0, 0, 3.55]]}, {"site": "Fe1", "mean": 3.87, "tensor": [[4.15, 0, 0], [0, 4.15, 0], [0, 0, 3.3]]}, {"site": "Fe2", "mean": 3.49, "tensor": [[3.77, 0, 0], [0, 3.77, 0], [0, 0, 2.94]]}, {"site": "O1", "mean": -3.03, "tensor": [[-3.59, 0, 0], [0, -3.24, 0], [0, 0, -2.27]]}, {"site": "O2", "mean": -2.71, "tensor": [[-2.49, 0, 0], [0, -2.49, 0], [0, 0, -3.14]]}, {"site": "O3", "mean": -2.87, "tensor": [[-3.32, 0, 0], [0, -3.05, 0], [0, 0, -2.23]]}, {"site": "Cl", "mean": -2.11, "tensor": [[-1.9, 0, 0], [0, -1.9, 0], [0, 0, -2.54]]}], "infrared_active_frequencies_cm-1": [-80, 57, 60, 108, 115, 149, 149, 219, 236, 243, 286, 341, 444, 480, 598, 654], "permittivity_that_each_adds": null, "other_optical_frequencies_cm-1": [-28, 40, 75, 117, 136, 208, 219, 224, 272, 272, 285, 447, 480, 688], "highest_polar_longitudinal_frequency_cm-1": 692}, "structure": {"cell": {"a": 3.926, "c": 15.362}, "sites": [["Pb", "2g", 0, 0, 0.1155], ["Pb", "2g", 0, 0, 0.3781], ["Fe", "1c", 0.5, 0.5, 0], ["Fe", "2h", 0.5, 0.5, 0.2552], ["O", "2f", 0, 0.5, 0], ["O", "2h", 0.5, 0.5, 0.1339], ["O", "4i", 0, 0.5, 0.2871], ["Cl", "1d", 0.5, 0.5, 0.5]], "relaxed_in": "r²SCAN+U (U = 2.5 eV on Fe)", "starting_structure": "a calculated one from the Materials Project"}, "ground_state": {"method": "r²SCAN+U", "program": "dft", "energy_above_hull_meV_per_atom": 19, "magnetic_order": "antiferromagnetic"}, "notes_on_the_results": {"notes": ["The static permittivity is too unsure to count as a result. A vibration at Γ is imaginary, at 80i cm⁻¹, so in r²SCAN+U the crystal would distort, unless zero-point motion or heat holds it. The ions' response holds only at a minimum. Moving the atoms along the vibration at 80i cm⁻¹ would lower the space group to Amm2 or Pmm2, or further, depending on how its components are combined. From the electrons and the real vibrations alone, the static permittivity would be 28.7 in the plane of a and b and 41.8 along c, with a mean of 33.1. That leaves out a polar vibration that came out imaginary or at zero, so a real crystal's value may be far higher for a field along that vibration's dipole.", "The lowest optical vibration's kinetic energy is 49% O and 43% Pb, and the highest one's 87% O and 13% Fe.", "By site, the lowest vibration's kinetic energy is 41% Pb1, 25% O1 and 22% O2.", "The structure's symmetry forbids piezoelectricity.", "For comparison, the crystal was relaxed again and calculated wholly in PBEsol, with a U of 3.5 eV on Fe. Its volume there is 1.9% smaller. Its gap on the k-mesh is then 1.86 eV. That gives a mean electronic permittivity of 7.68 and no firm static one, with the lowest vibration at 71i cm⁻¹. That relaxation, and any run in PBEsol with phonons or Berry phases, count in this record's times, but not in its values.", "The remaining notes are on the crystal's structure and ground state.", "The ground state's band edges weren't searched for again with spin–orbit coupling, so its gap with that may be too wide."]}, "run_times": {"this_property": ["r²SCAN+U finite-difference Γ-point phonons with their ground state (32 atoms, 49 k-points, spin-polarised): 14 min on 16 vCPUs (Intel Xeon).", "r²SCAN+U single point with Berry-phase polarisation, 22 runs (32 atoms, 6×6×6 k-mesh, spin-polarised): 30 s to 5.5 min each on 16 vCPUs, summing to 60 min.", "HSE06 single point (32 atoms, 25 k-points, spin-polarised): 77 s on 16 vCPUs (Intel Xeon).", "HSE06 DFPT permittivity and Born charges with their ground state (32 atoms, 25 k-points, further k-points of its own for the field's response, spin-polarised): 23 min on 32 vCPUs (Intel Xeon).", "PBEsol+U single point (32 atoms, 25 k-points, spin-polarised): 18 s on 4 vCPUs (AMD EPYC).", "PBEsol+U relaxation, 2 runs (32 atoms, spin-polarised): 15 s (25 k-points, 7 steps) and 16 s (100 k-points, 2 steps) on 16 vCPUs (AMD EPYC).", "PBEsol+U single point with band energies, 2 runs (32 atoms, 100 k-points, spin-polarised): 26 s (bands at 29 k-points) and 27 s (bands at 20 k-points) on 16 vCPUs (AMD EPYC).", "PBEsol+U DFPT Γ-point phonons, permittivity and Born charges with their ground state (32 atoms, 49 k-points, further k-points of its own for the field's response, spin-polarised): 10 min on 16 vCPUs (Intel Xeon).", "Together these used 35 vCPU-hours."]}}